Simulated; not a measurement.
{"formula": "Na2CeCu2S4", "space_group": "C2/m", "property": "band gap", "method": {"name": "HSE06, without phonons or spin–orbit coupling, but for the values that name the coupling", "program": "dft", "known_error": "In our three tests on gaps that end in an empty f level, HSE06 without spin–orbit coupling lay 0 to 1.1 eV above the measured optical gap."}, "notes": ["HSE06's band edges were sought on its k-mesh, at points where the ground state's bands lie at or near their edges, and where its own levels pointed to a narrower gap. So a place that symmetry doesn't fix is usually taken from those bands, and is only rough.", "The change that spin–orbit coupling makes to the gap is from HSE06 made self-consistent with it.", "Coordinates of k are in the reciprocal axes of the conventional cell.", "The remaining notes are on the crystal's structure and ground state.", "r²SCAN leaves the 4f electron of trivalent Ce at the Fermi level, which can make an insulator a metal. A partly filled 4f shell has several states in r²SCAN, and a calculation can end in one that is up to 0.1 eV per atom above the lowest."], "caution": "The crystal's structure or ground state is in some doubt; see the notes after the results.", "values": {"band_gap_eV": 1.3, "gap_type": "indirect", "valence_top_at": "Γ", "conduction_bottom_at": "near k = (0.33, 0.33, 0)", "least_direct_gap_eV": 1.46, "least_direct_gap_at": "zone-boundary point k = (1, 0, 0)", "band_gap_with_spin_orbit_eV": 1.18, "conduction_bottom_with_spin_orbit_at": "near k = (0, 0.5, 0.5)", "least_direct_gap_with_spin_orbit_eV": 1.39}, "structure": {"cell": {"a": 14.146, "b": 3.88, "c": 7.261, "beta": 114.24}, "sites": [["Na", "4i", 0.1347, 0, 0.5657], ["Ce", "2a", 0, 0, 0], ["Cu", "4i", 0.318, 0, 0.012], ["S", "4i", 0.2115, 0, 0.1949], ["S", "4i", 0.4862, 0, 0.2536]], "relaxed_in": "r²SCAN", "starting_structure": "a calculated one from the Alexandria database"}, "ground_state": {"method": "r²SCAN", "program": "dft", "energy_above_hull_meV_per_atom": 1, "band_gap_eV": 0.37, "magnetic_order": "none"}, "notes_on_the_results": {"notes": ["The remaining notes are on the crystal's structure and ground state.", "Its Ce comes out tetravalent, with no moment, which is doubtful in a compound without N, O, F or Cl: in our tests Ce was trivalent in all 30 such compounds that had a gap and a measured structure, though most of their formulas ask for that. So the real crystal, if it exists, may have moments on Ce, and then a narrower gap or none, whatever the method's usual error."]}, "run_times": {"this_property": ["HSE06 single point with band energies, 2 runs (9 atoms): 40 s (48 k-points, bands at 5 k-points) and 3.5 min (108 k-points, bands at 6 k-points) on 16 vCPUs.", "r²SCAN+SOC single point with band energies (9 atoms, 64 k-points, with a search for the band edges over many further k-points): 18 s on 16 vCPUs (Intel Xeon).", "HSE06+SOC single point with band energies (9 atoms, 48 k-points, bands at 1 k-point): 3.6 min on 16 vCPUs (AMD EPYC).", "Together these used 2.2 vCPU-hours."]}}